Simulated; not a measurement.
{"formula": "Sr3SiO", "space_group": "Pnma", "property": "Bader charges", "method": {"name": "r²SCAN+rVV10, with Bader's analysis of the density", "program": "our DFT code", "known_error": "In our tests on over 100 crystals, our DFT code's and VASP's mean charges of an element differed by 0.01 e in the median, and by about 0.3 e at most, in perchlorates, where our DFT code's match a calculation with all the electrons."}, "notes": ["A Bader charge is not an oxidation state: in a salt it's usually smaller, and in an alloy it also counts how the atoms share the space.", "Our own script averages the atoms' charges, and gives any maximum of the density on a bond between two like atoms of a non-metal or metalloid to those atoms."], "caution": "The crystal's structure or ground state is in some doubt; see the notes after the results.", "structure": {"cell": {"a": 7.099, "b": 10.044, "c": 7.103}, "sites": [["Sr", "4c", 0.0069, 0.25, 0.0559], ["Sr", "8d", 0.2235, 0.0289, 0.7233], ["Si", "4c", 0.4811, 0.25, -0.004], ["O", "4a", 0, 0, 0]], "relaxed_in": "r²SCAN+rVV10", "starting_structure": "a measured one from the Crystallography Open Database"}, "values": {"mean_charges_e": {"Sr": 1.34, "Si": -2.47, "O": -1.55}, "mean_basin_volumes_Å3": {"Sr": 20.1, "Si": 50.0, "O": 16.3}}, "ground_state": {"method": "r²SCAN+rVV10", "program": "our DFT code", "energy_above_hull_meV_per_atom": 0, "magnetic_order": "none"}, "notes_on_the_results": {"notes": ["The remaining notes are on the crystal's structure and ground state.", "In r²SCAN+rVV10, a gap as narrow as this crystal's is often half the real one, or less."]}, "run_times": {"this_property": ["Our DFT code, r²SCAN+rVV10 single point with Bader charges (20 atoms, 72 k-points): 32 s on 16 vCPUs (Intel Xeon)."]}}